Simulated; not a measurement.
{"formula": "GdNi7O12", "space_group": "Im-3", "property": "optical response and colour of a metal", "method": {"name": "r²SCAN+U (U = 2.4 eV on Ni)", "program": "dft", "known_error": "In our tests on 21 metals, its reflectance near 633 nm missed the measured one by 4 percentage points in the median, but by 19 to 28 in copper, TiN and AuAl₂, and in an earlier test by 38 in VN."}, "notes": ["The spectrum is that of independent particles, without local fields or spin–orbit coupling. The free electrons' damping isn't calculated, but taken as 0.1 eV. The transitions between bands are smeared by 0.1 eV, and their lifetimes, which would smooth peaks and dips, are left out.", "A reflectance is a flat surface's at normal incidence, and the colour is that of its mirror reflection in daylight. They and ε are means over polarisations. The film is free-standing and has that mean ε, and the sunlight is AM1.5G. The sphere is far smaller than the wavelength, and a value for a range is a mean over photon energy. The dip is the lowest clear local minimum from 390 to 750 nm, and its place is only rough.", "These are the figures of the magnetic order that is given, and can change much with that order. The plasma energy and colour can be far off if the moments are false. r²SCAN+U misplaces the f levels of Gd, so the transitions from or to them are unreliable.", "The lowest plasmon is taken as the first energy at which ε₁ rises through zero with an ε₂ under 2, or under 5 if that zero is sharp.", "The remaining notes are on the crystal's structure and ground state.", "r²SCAN+U can choose the wrong magnetic order, or give one to a crystal that really has none."], "caution": "The crystal's structure or ground state is in some doubt; see the notes after the results.", "structure": {"cell": {"a": 7.204}, "sites": [["Gd", "2a", 0, 0, 0], ["Ni", "6b", 0, 0.5, 0.5], ["Ni", "8c", 0.25, 0.25, 0.25], ["O", "24g", 0, 0.1752, 0.3085]], "relaxed_in": "r²SCAN+U (U = 2.4 eV on Ni)", "starting_structure": "a calculated one from the Open Quantum Materials Database"}, "values": {"unscreened_plasma_energy_of_free_electrons_eV": 2.6, "lowest_plasmon_eV": null, "interband_onset_eV": null, "reflectance_percent": {"450 nm": 30, "550 nm": 24, "633 nm": 31, "650 nm": 32}, "permittivity_at_633_nm": {"ε1": 1.4, "ε2": 6.3}, "dip_in_reflectance": {"wavelength_nm": 560, "reflectance_percent": 24}, "interband_ε2": {"0.5 eV": 22, "0.75 eV": 15, "1 eV": 10, "1.25 eV": 9.9, "1.5 eV": 8.4, "2 eV": 6.0, "3 eV": 5.2, "5 eV": 5.9}, "colour_CIELAB": {"L*": 58, "a*": 6, "b*": -3, "C*": 7}, "sunlight_absorbed_by_an_opaque_piece_percent": 63, "daylight_through_a_10_nm_film_percent": 58, "absorption_of_a_small_sphere_in_water_um2_per_um3": {"400 to 700 nm": 22, "700 to 1350 nm": 13}, "mean_interband_ε2_from_800_to_2500_nm": 12}, "ground_state": {"method": "r²SCAN+U", "program": "dft", "energy_above_hull_meV_per_atom": 64, "magnetic_order": "ferromagnetic", "kind_of_order_is_decided_in_this_method": false}, "notes_on_the_results": {"notes": ["The mean ε₁ first rises through zero at 1.07 eV, but with an ε₂ of 11 that is too damped to count as a plasmon. The mean ε has no plasmon up to 24 eV.", "Up to 8 eV, the mean ε₂ of the transitions between bands has local peaks of 6.8 at 2.7 eV and 6.0 at 5.0 eV. It is already over 1 at 0.3 eV, the lowest energy that is looked at, so no onset is given.", "Between 0.5 and 5 eV, a small sphere of it in water absorbs with its most prominent peak at 3.40 eV, where its cross-section for each volume is 36 μm² per μm³ and ε is 1.6 + 4.9i. By 5 eV that cross-section has risen further, to 54. The sphere's plasmon needs ε₁ near −3.5 and a small ε₂.", "The remaining notes are on the crystal's structure and ground state.", "The magnetic order is undecided, since the lowest states are too close to rank with confidence.", "The Ni ions lie on a symmetry axis and, by a rough count from the net moment, may have their d level partly filled, and no run started from a Jahn–Teller distortion that alternates from ion to ion. So r²SCAN+U could have missed a gap that needs such a distortion, or an order of the orbitals or charges.", "The crystal comes out as a metal with its U, which suits insulators: a U favours moments, and an order of charges or orbitals that would open a gap can be missed."]}, "run_times": {"this_property": ["r²SCAN+U single point with independent-particle optics (20 atoms, 8×8×8 k-mesh, 112 empty bands, spin-polarised): 19 min on 16 vCPUs (AMD EPYC)."]}}